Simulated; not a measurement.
{"formula": "NH4V(NH3)O(PO4)", "space_group": "P2_1", "property": "spontaneous polarisation and its reversal", "method": {"name": "r²SCAN+U+rVV10 (U = 1 eV on V), by the Berry phase along a path from a relaxed non-polar structure, at 0 K", "program": "The DFT code, with our own scripts for that structure, the path, the branch and the barrier", "known_error": "In our only test against measurement of a route that moves protons, the tilting of thiourea's molecules, the polarisation was 1.9 times the measured one, and in ice a route that passes them between molecules gave one opposite to the molecules' own dipoles."}, "notes": ["The polarisation by this route is the change from the reference, a non-polar structure halfway to the reversed crystal, on the one branch that the Berry phase follows over 11 points of a path from there to the crystal, which are interpolated and not relaxed. It is the charge that this route carries, and one that moves other atoms, or turns whole molecules, can give another size or the opposite sign.", "Protons move on this route. One that turns whole molecules or groups right over isn't tried, and may be far easier, with a polarisation of another size or the opposite sign.", "The reference is the top of the path. Another route could be easier.", "References were sought only in the crystal's primitive cell. An antipolar order that needs a larger cell wasn't tried, and could lie far lower, even below the crystal.", "The remaining notes are on the crystal's structure and ground state.", "r²SCAN+U+rVV10 can choose the wrong magnetic order, or give one to a crystal that really has none.", "A U can give moments to a compound with one d electron that really has none, as it does the metal SrVO₃, and VO₂, whose ions really pair."], "caution": "Some of these results are doubtful; see the notes after them.", "structure": {"cell": {"a": 6.727, "b": 4.869, "c": 8.317, "beta": 90.2}, "sites": [["V", "2a", 0.1472, 0, 0.3364], ["P", "2a", 0.1293, 0.9547, 0.7242], ["O", "2a", 0.0323, 0.2818, 0.1894], ["O", "2a", 0.0782, 0.2606, 0.7258], ["O", "2a", 0.1215, 0.8321, 0.5499], ["O", "2a", 0.3283, 0.8575, 0.245], ["O", "2a", 0.3334, 0.9151, 0.7991], ["N", "2a", 0.3351, 0.3103, 0.4396], ["N", "2a", 0.3333, 0.4347, 0.9837], ["H", "2a", 0.2052, 0.4074, 0.0502], ["H", "2a", 0.2607, 0.4808, 0.4775], ["H", "2a", 0.3243, 0.6134, 0.9163], ["H", "2a", 0.3479, 0.2727, 0.9058], ["H", "2a", 0.437, 0.3674, 0.3546], ["H", "2a", 0.4135, 0.2435, 0.537], ["H", "2a", 0.4523, 0.4432, 0.0611]], "relaxed_in": "r²SCAN+U+rVV10 (U = 1 eV on V)", "starting_structure": "a calculated one from the Materials Project"}, "values": {"spontaneous_polarisation_μC_per_cm2": null, "switching_barrier_upper_bound_meV_per_atom": 123, "polar_well_depth_upper_bound_meV_per_atom": null, "ideal_switching_field_upper_bound_MV_per_cm": null, "polarisation_by_this_route_μC_per_cm2": 35.2, "its_components_along_the_axes_μC_per_cm2": {"b": 35.2}, "quanta_between_branches_μC_per_cm2": {"b": 28.6}, "shifts_along_the_polarisation_Å": {"V": 0.34, "P": 0.12, "O1": 0.47, "O2": 0.43, "O3": -0.47, "O4": -0.35, "O5": -0.07, "N1": -0.58, "N2": 0.03, "H1": -0.11, "H2": 0.25, "H3": 0.08, "H4": 0.05, "H5": -0.3, "H6": 0.31, "H7": 0.07}, "reference_band_gap_eV": 2.01, "reference_energy_above_the_crystal_meV_per_atom": null, "reference_structure": {"space_group": "P2_1/m", "cell": {"a": 6.834, "b": 5.05, "c": 8.206, "beta": 92.75}, "sites": [["V", "2e", 0.326, 0.25, 0.1839], ["P", "2e", 0.3823, 0.25, 0.7721], ["O", "2e", 0.1369, 0.25, 0.2914], ["O", "2e", 0.1853, 0.25, 0.6823], ["O", "2e", 0.371, 0.25, 0.9601], ["O", "4f", 0.4982, 0.5067, 0.2778], ["N", "2e", 0.8176, 0.25, 0.4968], ["N", "2e", 0.9332, 0.25, 0.9703], ["H", "2a", 0, 0, 0], ["H", "2e", 0.6964, 0.25, 0.5649], ["H", "2e", 0.7958, 0.25, 0.014], ["H", "2e", 0.9189, 0.25, 0.8461], ["H", "2e", 0.9433, 0.25, 0.571], ["H", "4f", 0.1845, 0.5821, 0.5751]]}}, "ground_state": {"method": "r²SCAN+U+rVV10", "program": "dft", "energy_above_hull_meV_per_atom": 0, "magnetic_order": "ferromagnetic", "kind_of_order_is_decided_in_this_method": false}, "notes_on_the_results": {"notes": ["The polarisation is given as this route's and not as the crystal's, since the route carries so little charge for its barrier that a field is unlikely to drive it.", "Relaxed with its symmetry held, the reference came out 123 meV per atom above the crystal. It is given with its own axes, origin and order of sites.", "The shifts of the crystal's sites run from the reference to the crystal, and are measured from the mean of the O atoms. The largest shift in any direction is 0.91 Å, of N.", "The ideal field, which is too unsure to be given as a value, came out as 246 MV/cm, from the path's steepest slope of the energy against the polarisation, with the whole crystal turning over at once. That is 3.7 times the path's mean slope, against 1.5 in a simple double well. Much of it may therefore arise because the points between the ends aren't relaxed. Real crystals switch at far lower fields, by moving the walls between domains, if they don't break down first.", "The path has a gap at every point that was calculated.", "With a U this crystal's electrons have several states, which weren't searched again in the reference. That could therefore lie lower, so its energy, the well's depth and the field aren't given as values. Where a reference slides back into the crystal, it is relaxed again from a symmetric filling of the orbitals, which can leave it tens of meV per atom too high.", "The remaining notes are on the crystal's structure and ground state.", "The magnetic order is undecided, since the lowest states are too close to rank with confidence."]}, "run_times": {"this_property": ["r²SCAN+U+rVV10 relaxation, 8 runs (32 atoms, spin-polarised): from 11 s (36 k-points, 2 steps) to 90 s (36 k-points, 22 steps) on 16 vCPUs (AMD EPYC), summing to 4.8 min.", "r²SCAN+U+rVV10 single point with band energies, 2 runs (32 atoms, 144 k-points, spin-polarised): 40 s (bands at 33 k-points) and 68 s (bands at 95 k-points) on 16 vCPUs (AMD EPYC).", "r²SCAN+U+rVV10 single point with Berry-phase polarisation, 14 runs (32 atoms, 120 k-points, spin-polarised): 22 to 48 s each on 16 vCPUs (AMD EPYC), summing to 7.7 min.", "Together these used 3.8 vCPU-hours."]}}